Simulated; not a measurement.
{"formula": "Hf2NiAl8", "space_group": "P4/mmm", "property": "plasma frequency and Fermi velocity", "method": {"name": "r²SCAN", "program": "The DFT code and BoltzTraP2 26.3.1", "known_error": "In our tests on 28 metals, its plasma frequencies missed the measured ones by 13% in the median and were mostly too high, most of all in the magnets Fe and FeSn, at 1.7 and 2.6 times the measured."}, "notes": ["BoltzTraP2 interpolated the bands from 1887 irreducible k-points. The sums over the Fermi surface are at 300 K, without spin–orbit coupling. The plasma frequency is Drude's, unscreened. All electrons are taken to have one mean free path λ, which isn't calculated. Correlations that make electrons heavier are left out."], "values": {"plasma_frequency_eV": 4.68, "rms_fermi_velocity_1e5_m_per_s": 6.02, "resistivity_times_mean_free_path_1e-16_ohm_m2": 14.9, "lowest_plasma_frequency_eV": 3.3, "highest_plasma_frequency_eV": 5.23, "resistivity_times_mean_free_path_along_best_axis_1e-16_ohm_m2": 12.7, "resistivity_times_mean_free_path_along_worst_axis_1e-16_ohm_m2": 22.7}, "structure": {"cell": {"a": 4.08, "c": 10.712}, "sites": [["Hf", "2g", 0, 0, 0.3144], ["Ni", "1a", 0, 0, 0], ["Al", "2e", 0, 0.5, 0.5], ["Al", "2h", 0.5, 0.5, 0.3075], ["Al", "4i", 0, 0.5, 0.1231]], "relaxed_in": "r²SCAN", "starting_structure": "a calculated one from the Alexandria database"}, "ground_state": {"method": "r²SCAN", "program": "dft", "energy_above_hull_meV_per_atom": 26, "magnetic_order": "none"}, "notes_on_the_results": {"notes": ["The plasma frequency is 5.23 eV in the ab plane and 3.30 along c, with a root mean square of 4.68. On their own k-mesh, these sums have 0.37 states per eV and atom at the Fermi level.", "The resistivity times λ is 12.7 × 10⁻¹⁶ Ω m² in the ab plane and 22.7 along c, with a harmonic mean of 14.9."]}, "run_times": {"this_property": ["r²SCAN single point with band energies (11 atoms, 256 k-points, bands at 50 k-points): 20 s on 4 vCPUs (AMD EPYC).", "r²SCAN single point with band energies, 9 runs (11 atoms, 256 k-points): from 8 s (bands at 126 k-points) to 22 s (bands at 943 k-points) on 16 vCPUs (AMD EPYC), summing to 2.2 min.", "BoltzTraP2, band interpolation and Boltzmann transport, 5 runs (11 atoms, 6 bands): from 5 s (50 irreducible k-points) to 30 s (1,887 irreducible k-points) on 4 vCPUs (Intel Xeon), summing to 56 s.", "Together these used 41 vCPU-minutes."]}}